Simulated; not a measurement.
{"formula": "Ce7FeBr12", "space_group": "R-3", "property": "effective masses", "method": {"name": "r²SCAN+rVV10 without spin–orbit coupling or phonons, as the bare bands' conductivity masses, averaged over each edge's carriers at 300 K", "program": "The DFT code and BoltzTraP2 26.3.1"}, "notes": ["A carrier's mass is the harmonic mean over directions.", "The distance to the next band is the least at one k-point, among the states within 0.1 eV of the edge.", "The masses are averaged over magnetic domains.", "The moments are held in their order, which a real crystal may have lost at 300 K. Another order, even of nearly the same energy, can halve or double a heavy mass.", "Values are capped at 50 mₑ. A heavier mass is only rough, and the interpolation's noise can make it far too light.", "The remaining notes are on the crystal's structure and ground state.", "r²SCAN leaves the 4f electron of trivalent Ce at the Fermi level, which can make an insulator a metal. A partly filled 4f shell has several states in r²SCAN, and a calculation can end in one that is up to 0.1 eV per atom above the lowest.", "Beside the open 4f shell of trivalent Ce, Eu or Yb, the gap in r²SCAN+rVV10 usually opens at the 4f levels, and was 4 to 8 times too narrow in our tests on five oxides.", "r²SCAN+rVV10 can choose the wrong magnetic order, or give one to a crystal that really has none.", "r²SCAN puts the magnetic metals Cr, Fe and Co too low in energy beside many of their compounds, so this crystal's energy above the hull may be too high."], "caution": "Some of these results are doubtful; see the notes after them.", "structure": {"cell": {"a": 15.012, "c": 10.377}, "sites": [["Ce", "3a", 0, 0, 0], ["Ce", "18f", 0.0422, 0.1631, 0.3452], ["Fe", "3b", 0, 0, 0.5], ["Br", "18f", 0.0217, 0.5875, 0.1607], ["Br", "18f", 0.0495, 0.1874, 0.8411]], "relaxed_in": "r²SCAN+rVV10", "starting_structure": "a calculated one from the Alexandria database"}, "values": {"electron_mass_mₑ": 6.8, "electron_masses_by_direction_mₑ": {"in the ab plane": 14, "along c": 3.3}, "electron_density_of_states_mass_mₑ": 4.3, "effective_density_of_conduction_states_at_300_K_per_cm3": 2.2e+20, "distance_to_the_next_conduction_band_of_its_spin_eV": 0.0, "hole_mass_mₑ": 5.9, "hole_masses_by_direction_mₑ": {"in the ab plane": "over 50", "along c": 2.0}, "hole_density_of_states_mass_mₑ": 7.0, "effective_density_of_valence_states_at_300_K_per_cm3": 4.7e+20, "distance_to_the_next_valence_band_of_its_spin_eV": 0.19}, "ground_state": {"method": "r²SCAN+rVV10", "program": "dft", "energy_above_hull_meV_per_atom": 16, "magnetic_order": "antiferromagnetic", "kind_of_order_is_decided_in_this_method": false}, "notes_on_the_results": {"notes": ["Holes: 5800 mₑ in the ab plane and 1.96 along c, with a harmonic mean of 5.87. Their density-of-states mass, with all bands and valleys, is 7.02 mₑ. At the edge's own wavevector, the next band of its spin lies 0.34 eV lower. Among the states within 0.1 eV of the edge, that vertical distance falls to about 0.19 eV.", "The conduction band may be cerium's 4f, which r²SCAN misplaces.", "The magnetic cell is twice as large as the crystal's primitive cell. That folds the bands, so the next band can be the same one, brought from another wavevector.", "The remaining notes are on the crystal's structure and ground state.", "Against the structure on which the magnetic orders were first compared, the lowest one's relaxation shifts atoms by up to 0.05 Å."], "on_the_method": {"known_error": "We have no test on magnets or on bands as narrow as its electrons' and holes', whose masses depend strongly on the functional, and whose real carriers often hop as small polarons."}}, "run_times": {"this_property": ["r²SCAN+rVV10 single point with band energies, 5 runs (40 atoms, 80 k-points, spin-polarised): from 6.2 min (bands at 192 k-points) to 25 min (bands at 320 k-points) on 16 vCPUs, summing to 80 min.", "BoltzTraP2, band interpolation and Boltzmann transport (40 atoms, 52 bands, 454 irreducible k-points): 9 s on 4 vCPUs (AMD EPYC).", "Together these used 21 vCPU-hours."]}}